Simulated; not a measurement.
{"formula": "InSb", "space_group": "F-43m", "property": "core-level shift in X-ray photoemission", "of": {"line": "Sb 3d", "reference": "antimony, in space group 166"}, "method": {"name": "r²SCAN without spin–orbit coupling, with a core electron taken out of one atom in a supercell of 32 atoms, and the valence electrons relaxed (ΔSCF). Our own script subtracts the reference crystal's result", "program": "VASP 6.6.1, with our DFT code and pydefect 0.10.1 for a charged supercell's images", "known_error": "In our tests on 31 lines of mostly covalent crystals with a gap and no oxygen or halogen, it missed the measured shifts by 0.3 eV on average, usually too high, and by about 0.9 in diamond, AlN and ZnS, while in ionic oxides most shifts were about 1 eV too high."}, "notes": ["The hole leaves the supercell charged. The screening part includes a correction of +0.12 eV for its periodic images, with the electrons' permittivity of 16.3 that our DFT code gives in r²SCAN.", "Counted from the valence band's top, as the known error's measurements of such crystals are too, a shift tells as much of that top as of the atom's charge. Counted from the Fermi level, as most spectra are, the line would lie higher by up to that top's real distance from the conduction band. The top is r²SCAN's, whose error differs between kinds of state, so a small shift between two crystals with unlike tops may be the functional's.", "If the valence band's top is mainly of the p states of Sb, spin–orbit coupling would raise it, and the shift with it, by tenths of an eV.", "A positive shift is a higher binding energy than the reference's. The initial-state part is from the level's depth in the ground state, and the screening part is positive where the hole is screened less well than in the reference. Satellites, vibrations and surfaces are left out.", "The level's depth is from the crystal's own cell, and the screening part from two runs of the supercell with the same settings, with the hole and without. There the hole's atom is a species of its own, and the others may have softer PAW files.", "The reference was calculated at its measured structure.", "The remaining notes are on the crystal's structure and ground state.", "With spin–orbit coupling a gap in r²SCAN+rVV10 is usually too narrow, so it needn't be nearer the real one than the gap without."], "caution": "The crystal's structure or ground state is in some doubt; see the notes after the results.", "structure": {"cell": {"a": 6.521}, "sites": [["In", "4a", 0, 0, 0], ["Sb", "4c", 0.25, 0.25, 0.25]], "relaxed_in": "r²SCAN+rVV10", "starting_structure": "a measured one from the Crystallography Open Database"}, "values": {"binding_energy_from_the_valence_band_top_eV": 527.48, "binding_energy_shift_eV": -0.72, "initial_state_part_eV": -1.01, "screening_part_eV": 0.29, "counted_from": "the valence band's top", "reference_counted_from": "the Fermi level"}, "ground_state": {"method": "r²SCAN+rVV10", "program": "our DFT code", "energy_above_hull_meV_per_atom": 0, "magnetic_order": "none"}, "notes_on_the_results": {"notes": ["The remaining notes are on the crystal's structure and ground state.", "In r²SCAN+rVV10, a gap as narrow as this crystal's is often half the real one, or less."]}, "run_times": {"this_property": ["Our DFT code, r²SCAN DFPT permittivity and Born charges with their ground state (2 atoms, 8×8×8 k-mesh, 13×13×13 k-mesh for the density and further k-points of its own for the field's response): 17 s on 4 vCPUs (AMD EPYC).", "pydefect, image-charge correction: 2 s on 4 vCPUs (AMD EPYC).", "Its runs, timed or not, include those on its reference."]}}